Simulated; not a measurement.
{"formula": "Ti4Ta2Mo", "space_group": "P-1", "property": "electric field gradients and quadrupole couplings", "method": {"name": "r²SCAN", "program": "dft", "known_error": "In our tests on 74 crystals, 83 quadrupole couplings of various elements lay typically 10% from the measured ones, and within 25% four times in five, though small ones can be far off."}, "notes": ["The gradients are for atoms at rest. Vzz is the tensor's principal value of largest size. A coupling is the size of eQVzz/h, for the isotope's tabulated quadrupole moment Q (Stone, IAEA, INDC(NDS)-0833, 2021). A site's number counts its element's sites in the structure's order.", "Spin–orbit coupling is left out, which can move the gradients at and beside Ta. In our tests it moved some heavy elements' by next to nothing, and Bi's in Bi₂Se₃ by over half."], "caution": "Some of these results are doubtful; see the notes after them.", "values": {"sites": {"Ti1": {"Vzz_1e21_V_per_m2": -1.04, "asymmetry": 0.44, "Vzz_axis": "at 15° to its shortest bond (to Mo)", "isotope": "49Ti", "quadrupole_coupling_size_MHz": 6.23, "highest_NQR_line_MHz": 1.31}, "Ti2": {"Vzz_1e21_V_per_m2": -1.8, "asymmetry": 0.91, "Vzz_axis": "at 15° to its shortest bond (to Mo)", "isotope": "49Ti", "quadrupole_coupling_size_MHz": 10.7, "highest_NQR_line_MHz": 2.1}, "Ta": {"Vzz_1e21_V_per_m2": -7.11, "asymmetry": 0.41, "isotope": "181Ta", "quadrupole_coupling_size_MHz": 545, "highest_NQR_line_MHz": 115}, "Mo": {"Vzz_1e21_V_per_m2": 5.88, "asymmetry": 0.86, "isotope": "95Mo", "quadrupole_coupling_size_MHz": 3.13, "highest_NQR_line_MHz": 0.847}}}, "structure": {"cell": {"a": 2.869, "b": 6.969, "c": 7.05, "alpha": 117.13, "beta": 98.94, "gamma": 98.64}, "sites": [["Ti", "2i", 0.0798, 0.5895, 0.8602], ["Ti", "2i", 0.2248, 0.1446, 0.7265], ["Ta", "2i", 0.453, 0.721, 0.5774], ["Mo", "1a", 0, 0, 0]], "relaxed_in": "r²SCAN", "starting_structure": "a calculated one from the Alexandria database"}, "ground_state": {"method": "r²SCAN", "program": "dft", "energy_above_hull_meV_per_atom": 76, "magnetic_order": "none"}, "notes_on_the_results": {"notes": ["At Ta and Mo, a coarser mesh of k-points may change the gradient by up to a quarter, or by 0.04 × 10²¹ V/m² where it is small.", "Where the asymmetry is near 1, Vzz's sign and axis say little."]}, "run_times": {"this_property": ["r²SCAN single point with electric field gradients, 2 runs (7 atoms): 28 s (1,728 k-points) and 73 s (3,696 k-points) on 16 vCPUs."]}}